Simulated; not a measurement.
{"formula": "Mg2AlCr3S8", "space_group": "R-3m", "property": "magnetic ordering temperature, exchange couplings and magnons", "method": {"name": "r²SCAN fit to collinear orders' energies, with a classical Monte Carlo", "program": "The DFT code and UppASD 6.0.2", "known_error": "On insulators in our tests, it came within a quarter of the measured ordering temperature for 8 of 17, and was mostly too high."}, "notes": ["The couplings are from the energies of collinear orders, with the relaxed crystal held. 14 runs were made, in cells of up to 28 atoms. The k-meshes have 24 to 50 points.", "The magnons are from linear spin-wave theory without anisotropy.", "The Curie–Weiss temperature is much rougher than an ordering temperature, and can have the wrong sign where couplings compete.", "A coupling's neighbours are the number of such pairs that an atom of its first site has, on average.", "With the same couplings, quantum spins S would have mean-field and Curie–Weiss temperatures (S + 1)/S times as large as these classical ones.", "For Cr, Mn, Fe and Ni, r²SCAN's couplings are about 1.2 to 2.2 times too strong (judging by Alaei et al., arXiv:2504.15764). Classical spins order too low, which partly hides that in the temperature.", "The remaining notes are on the crystal's structure and ground state.", "r²SCAN can choose the wrong magnetic order, or give one to a crystal that really has none."], "caution": "The crystal's structure or ground state is in some doubt; see the notes after the results.", "values": {"neel_temperature_K": 94, "mean_field_temperature_K": 169, "curie_weiss_temperature_K": 132, "model_keeps_the_order": true, "magnon_bandwidth_meV": 48, "fastest_magnon_speed_km_per_s": 2.9, "mean_spins_with_what_they_induce_μB": {"Cr": 3.0}, "chief_couplings": [{"pair": "Cr–Cr", "distance_Å": 3.6, "neighbours": 4, "spins": "parallel", "J_meV": 11.2}, {"pair": "Cr–Cr", "distance_Å": 6.22, "neighbours": 4, "spins": "opposed", "J_meV": -0.42}, {"pair": "Cr–Cr", "distance_Å": 7.18, "neighbours": 2, "spins": "opposed", "J_meV": -0.9}, {"pair": "Cr–Cr", "distance_Å": 7.18, "neighbours": 4, "spins": "opposed", "J_meV": -0.3}, {"pair": "Cr–Cr", "distance_Å": 7.21, "neighbours": 4, "spins": "parallel", "J_meV": -1.3}, {"pair": "Cr–Cr", "distance_Å": 7.21, "neighbours": 2, "spins": "parallel", "J_meV": -0.3}]}, "structure": {"cell": {"a": 7.209, "c": 17.569}, "sites": [["Mg", "6c", 0, 0, 0.3759], ["Al", "3a", 0, 0, 0], ["Cr", "9d", 0.5, 0, 0.5], ["S", "6c", 0, 0, 0.2377], ["S", "18h", 0.1499, 0.8501, 0.0872]], "relaxed_in": "r²SCAN", "starting_structure": "a calculated one from the Materials Project"}, "ground_state": {"method": "r²SCAN", "program": "dft", "energy_above_hull_meV_per_atom": 1, "magnetic_order": "antiferromagnetic"}, "notes_on_the_results": {"notes": ["They are fitted to E = −Σ J e·e over pairs of unit vectors, so a positive J favours parallel spins. There are 7 couplings, out to 7.2 Å, which take in those of longer bonds. Of the couplings, 1 is too small to tell from none, and taken as none. The fit misses the energies by 0.22 meV per spin, where those energies span 34 meV per spin.", "All of one atom's couplings add up to: Cr +43.6 meV. In such a sum each counts as positive where it favours this order. In the model, parallel spins lie 4.8 meV per spin above this order, with the structure held.", "In the model this order is stable against every small turn, so no spiral, canting or other order lies lower.", "The remaining notes are on the crystal's structure and ground state.", "Without a U, the gap in r²SCAN of a compound with moments on an open d shell can be several times too narrow."]}, "run_times": {"this_property": ["r²SCAN single point, 4 runs (spin-polarised): from 14 s (14 atoms, 50 k-points) to 20 s (28 atoms, 25 k-points) on 4 vCPUs (AMD EPYC), summing to 66 s.", "r²SCAN single point, 10 runs (28 atoms, spin-polarised): from 10 s (25 k-points) to 16 s (24 k-points) on 16 vCPUs (AMD EPYC), summing to 2.2 min.", "UppASD, classical Heisenberg Monte Carlo temperature scan with the model's ground state and spin waves (6 spins and 60 couplings per cell, supercells of some thousands of spins): 14 s on 16 vCPUs (Intel Xeon).", "Together these used 43 vCPU-minutes."]}}